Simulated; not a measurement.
{"formula": "Sc2Pt2In3Al", "space_group": "Cm", "property": "optical response and colour of a metal", "method": {"name": "r²SCAN", "program": "dft", "known_error": "In our tests on 21 metals, its reflectance near 633 nm missed the measured one by 4 percentage points in the median, but by 19 to 28 in copper, TiN and AuAl₂, and in an earlier test by 38 in VN."}, "notes": ["The spectrum is that of independent particles, without local fields or spin–orbit coupling. The free electrons' damping isn't calculated, but taken as 0.1 eV. The transitions between bands are smeared by 0.1 eV, and their lifetimes, which would smooth peaks and dips, are left out.", "A reflectance is a flat surface's at normal incidence, and the colour is that of its mirror reflection in daylight. They and ε are means over polarisations. The film is free-standing and has that mean ε, and the sunlight is AM1.5G. The sphere is far smaller than the wavelength, and a value for a range is a mean over photon energy.", "The lowest plasmon is taken as the first energy at which ε₁ rises through zero with an ε₂ under 2, or under 5 if that zero is sharp. The strongest peak of energy loss can lie far higher. Over 8 eV ε₁ often grazes zero, so the plasmon can be many eV wide, and another zero could have counted. Its energy hasn't been tested against measurement."], "structure": {"cell": {"a": 10.09, "b": 4.265, "c": 7.341, "beta": 90.92}, "sites": [["Sc", "2a", 0, 0, 0], ["Sc", "2a", 0.1487, 0, 0.531], ["Pt", "2a", 0.274, 0, 0.9828], ["Pt", "2a", 0.8497, 0, 0.5167], ["In", "2a", 0.4287, 0, 0.2983], ["In", "2a", 0.4514, 0, 0.7089], ["In", "2a", 0.7028, 0, 0.2042], ["Al", "2a", 0.7232, 0, 0.8085]], "relaxed_in": "r²SCAN", "starting_structure": "a calculated one from the Open Quantum Materials Database"}, "values": {"unscreened_plasma_energy_of_free_electrons_eV": 3.76, "least_unscreened_plasma_energy_over_polarisations_eV": 3.16, "polarisation_of_plasmon_and_onset": "in the direction in which the crystal conducts best", "lowest_plasmon_eV": 13.11, "interband_onset_eV": null, "reflectance_percent": {"450 nm": 49, "550 nm": 51, "633 nm": 55, "650 nm": 55}, "permittivity_at_633_nm": {"ε1": -1.2, "ε2": 20}, "interband_ε2": {"0.5 eV": 35, "0.75 eV": 27, "1 eV": 31, "1.25 eV": 34, "1.5 eV": 27, "2 eV": 19, "3 eV": 14, "5 eV": 9.1}, "plasmonic_quality_−ε1/ε2_at_633_nm": 0.06, "colour_CIELAB": {"L*": 77, "a*": 2, "b*": 2, "C*": 3}, "sunlight_absorbed_by_an_opaque_piece_percent": 44, "daylight_through_a_10_nm_film_percent": 25, "width_of_hyperbolic_range_eV": 0.0, "absorption_of_a_small_sphere_in_water_um2_per_um3": {"400 to 700 nm": 16, "700 to 1350 nm": 5.0}, "mean_interband_ε2_from_800_to_2500_nm": 30}, "ground_state": {"method": "r²SCAN", "program": "dft", "energy_above_hull_meV_per_atom": 40, "magnetic_order": "none"}, "notes_on_the_results": {"notes": ["The free electrons' plasma energy is 3.76 eV (4.5 along b, 3.5 at 7° from a and 3.2 nearly perpendicular to the ab plane). The plasmon is given for light polarised in the direction in which the crystal conducts best. That polarisation's ε₁ first rises through zero at 1.18 eV, but with an ε₂ of 24 that is too damped to count as a plasmon. The lowest zero that is sharp, or has little loss, is the plasmon at 13.11 eV.", "Up to 8 eV, the mean ε₂ of the transitions between bands has a local peak of 34 at 1.2 eV. For light polarised in the direction in which the crystal conducts best, the ε₂ of the transitions between bands is already over 1 at 0.3 eV, the lowest energy that is looked at, so no onset is given. A clear window, in which it stays under 1 just above the plasmon, is looked for only where the plasmon lies under 5 eV.", "At 633 nm, by axis, ε is −3.5 + 21i at 24° from a, −1.2 + 16i along b and 1.2 + 23i at 25° from c. Depending on the polarisation, the reflectance runs from 52 to 58%, a contrast of 6 points.", "The absorption of a small sphere of it in water has no strong, clear peak between 0.5 and 5 eV, but rises to 61 μm² per μm³ by 5 eV. The sphere's plasmon needs ε₁ near −3.5 and a small ε₂.", "From 1.25 eV to 5.02 eV, ε₁ is negative for one polarisation and positive for another, and that is the widest of several such stretches. But to count as hyperbolic it has to be larger in size than ε₂ in both, and no such range is 0.05 eV wide. Within that stretch it comes nearest at 4.52 eV, where ε is −5.9 + 8.7i along c and 2.5 + 10i along a."]}, "run_times": {"this_property": ["r²SCAN single point with independent-particle optics (8 atoms, 360 k-points, 117 bands, k·p interpolation between the k-points): 2.6 min on 4 vCPUs (AMD EPYC)."]}}